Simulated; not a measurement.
{"series": "Ions by the loss of Br from CClBrₙ, in the gas", "what_changes": "the number of Br ligands, n", "about": "These values are gathered from the members' own records, and the series may have further members that aren't given here. A pair of members is compared in the methods that have both. The methods disagree on it if two put it in opposite orders, each by more than any stated margin, and it's otherwise too close to tell if one is within that margin. Signs are counted likewise. A percentage is null where the mean size is within the margin. Agreement between methods doesn't show that they're right.", "quantities": [{"quantity": "the threshold at 0 K of dissociative attachment, with the electron on what is lost, in eV", "methods_and_checks": ["A threshold is the least energy that an electron has to bring for the parts at rest, with no barrier or resonance calculated, and a negative one means that the step gives out energy. Single points in PySCF, in a triple-zeta basis with diffuse functions (quadruple zeta for CCSD(T)), on ωB97X-D3(BJ) structures, with a shared spin–orbit shift and, unless the value is vertical, zero-point energy. A member may never have been made. Each ion has the lowest form that any start reached. Other isomers weren't searched for, and may lie lower. Thresholds of attachment aren't checked against measurements."], "members": [{"member": "e⁻ + CClBr → CCl + Br⁻", "ωB97M-V": -0.67, "PBE0-D3(BJ)": -0.58, "r²SCAN-D4": -0.62, "B2GP-PLYP-D3(BJ)": -0.7, "CCSD(T)": -0.68}, {"member": "e⁻ + CClBr2 → CClBr + Br⁻", "ωB97M-V": -1.06, "PBE0-D3(BJ)": -0.77, "r²SCAN-D4": -0.87, "B2GP-PLYP-D3(BJ)": -0.92, "CCSD(T)": -1.1}, {"member": "e⁻ + CClBr3 → CClBr2 + Br⁻", "ωB97M-V": -1.02, "PBE0-D3(BJ)": -1.11, "r²SCAN-D4": -1.24, "B2GP-PLYP-D3(BJ)": -1.01, "CCSD(T)": -1.0}], "agreement": {"margin": 0.05, "all methods": {"on_each_member's_sign": {"agree": 3, "disagree": 0}, "on_each_pair's_order": {"agree": 2, "disagree": 1}}, "PBE0-D3(BJ) against ωB97M-V": {"on_each_member's_sign": {"agree": 3, "disagree": 0}, "on_each_pair's_order": {"agree": 2, "disagree": 0, "too_close_to_tell": 1}, "mean_difference": 0.0967, "mean_absolute_difference_as_percent_of_the_mean_size": 17.1, "mean_absolute_difference_in_changes_between_members_as_percent_of_their_mean_size": 97.4}, "r²SCAN-D4 against ωB97M-V": {"on_each_member's_sign": {"agree": 3, "disagree": 0}, "on_each_pair's_order": {"agree": 2, "disagree": 0, "too_close_to_tell": 1}, "mean_difference": 0.00667, "mean_absolute_difference_as_percent_of_the_mean_size": 16.7, "mean_absolute_difference_in_changes_between_members_as_percent_of_their_mean_size": 105.1}, "B2GP-PLYP-D3(BJ) against ωB97M-V": {"on_each_member's_sign": {"agree": 3, "disagree": 0}, "on_each_pair's_order": {"agree": 2, "disagree": 0, "too_close_to_tell": 1}, "mean_difference": 0.04, "mean_absolute_difference_as_percent_of_the_mean_size": 6.5, "mean_absolute_difference_in_changes_between_members_as_percent_of_their_mean_size": 43.6}, "CCSD(T) against ωB97M-V": {"on_each_member's_sign": {"agree": 3, "disagree": 0}, "on_each_pair's_order": {"agree": 2, "disagree": 0, "too_close_to_tell": 1}, "mean_difference": -0.01, "mean_absolute_difference_as_percent_of_the_mean_size": 2.5, "mean_absolute_difference_in_changes_between_members_as_percent_of_their_mean_size": 15.4}}}, {"quantity": "the threshold at 0 K of dissociative ionisation, in eV", "methods_and_checks": ["A threshold is the least energy that an electron has to bring for the parts at rest, with no barrier or resonance calculated, and a negative one means that the step gives out energy. Single points in PySCF, in a triple-zeta basis with diffuse functions (quadruple zeta for CCSD(T)), on ωB97X-D3(BJ) structures, with a shared spin–orbit shift and, unless the value is vertical, zero-point energy. A member may never have been made. Each ion has the lowest form that any start reached. Other isomers weren't searched for, and may lie lower. The check that follows covers only the members that are marked as within it. On 16 measured thresholds of dissociative ionisation (of halomethanes, three hydrides and three carbonyls), ωB97M-V is off by a mean of 0.25 eV (2.1%), which passes the limit of 3% that was set beforehand, as do its trends."], "members": [{"member": "e⁻ + CClBr → CCl⁺ + Br + 2 e⁻", "note": "It's within the check.", "ωB97M-V": 11.35, "PBE0-D3(BJ)": 11.75, "r²SCAN-D4": 11.81, "B2GP-PLYP-D3(BJ)": 11.43, "CCSD(T)": 11.37}, {"member": "e⁻ + CClBr2 → CClBr⁺ + Br + 2 e⁻", "ωB97M-V": 11.15, "PBE0-D3(BJ)": 11.28, "r²SCAN-D4": 11.19, "B2GP-PLYP-D3(BJ)": 11.14, "CCSD(T)": 11.19}, {"member": "e⁻ + CClBr3 → CClBr2⁺ + Br + 2 e⁻", "note": "It's within the check.", "ωB97M-V": 10.05, "PBE0-D3(BJ)": 10.05, "r²SCAN-D4": 9.96, "B2GP-PLYP-D3(BJ)": 10.05, "CCSD(T)": 10.16}], "agreement": {"margin": 0.05, "all methods": {"on_each_member's_sign": {"agree": 3, "disagree": 0}, "on_each_pair's_order": {"agree": 3, "disagree": 0}}, "PBE0-D3(BJ) against ωB97M-V": {"on_each_member's_sign": {"agree": 3, "disagree": 0}, "on_each_pair's_order": {"agree": 3, "disagree": 0}, "mean_difference": 0.177, "mean_absolute_difference_as_percent_of_the_mean_size": 1.6, "mean_absolute_difference_in_changes_between_members_as_percent_of_their_mean_size": 30.8}, "r²SCAN-D4 against ωB97M-V": {"on_each_member's_sign": {"agree": 3, "disagree": 0}, "on_each_pair's_order": {"agree": 3, "disagree": 0}, "mean_difference": 0.137, "mean_absolute_difference_as_percent_of_the_mean_size": 1.8, "mean_absolute_difference_in_changes_between_members_as_percent_of_their_mean_size": 42.3}, "B2GP-PLYP-D3(BJ) against ωB97M-V": {"on_each_member's_sign": {"agree": 3, "disagree": 0}, "on_each_pair's_order": {"agree": 3, "disagree": 0}, "mean_difference": 0.0233, "mean_absolute_difference_as_percent_of_the_mean_size": 0.3, "mean_absolute_difference_in_changes_between_members_as_percent_of_their_mean_size": 6.9}, "CCSD(T) against ωB97M-V": {"on_each_member's_sign": {"agree": 3, "disagree": 0}, "on_each_pair's_order": {"agree": 3, "disagree": 0}, "mean_difference": 0.0567, "mean_absolute_difference_as_percent_of_the_mean_size": 0.5, "mean_absolute_difference_in_changes_between_members_as_percent_of_their_mean_size": 6.9}}}, {"quantity": "the threshold at 0 K of dissociative attachment, with the electron on what remains, in eV", "methods_and_checks": ["A threshold is the least energy that an electron has to bring for the parts at rest, with no barrier or resonance calculated, and a negative one means that the step gives out energy. Single points in PySCF, in a triple-zeta basis with diffuse functions (quadruple zeta for CCSD(T)), on ωB97X-D3(BJ) structures, with a shared spin–orbit shift and, unless the value is vertical, zero-point energy. A member may never have been made. Each ion has the lowest form that any start reached. Other isomers weren't searched for, and may lie lower. Thresholds of attachment aren't checked against measurements."], "members": [{"member": "e⁻ + CClBr → CCl⁻ + Br", "ωB97M-V": 1.4, "PBE0-D3(BJ)": 1.41, "r²SCAN-D4": 1.35, "B2GP-PLYP-D3(BJ)": 1.36, "CCSD(T)": 1.42}, {"member": "e⁻ + CClBr2 → CClBr⁻ + Br", "ωB97M-V": 0.46, "PBE0-D3(BJ)": 0.63, "r²SCAN-D4": 0.52, "B2GP-PLYP-D3(BJ)": 0.51, "CCSD(T)": 0.42}, {"member": "e⁻ + CClBr3 → CClBr2⁻ + Br", "ωB97M-V": 0.01, "PBE0-D3(BJ)": 0.1, "r²SCAN-D4": -0.06, "B2GP-PLYP-D3(BJ)": 0.07, "CCSD(T)": -0.03}], "agreement": {"margin": 0.05, "all methods": {"on_each_member's_sign": {"agree": 2, "disagree": 1}, "on_each_pair's_order": {"agree": 3, "disagree": 0}}, "PBE0-D3(BJ) against ωB97M-V": {"on_each_member's_sign": {"agree": 2, "disagree": 0, "too_close_to_tell": 1}, "on_each_pair's_order": {"agree": 3, "disagree": 0}, "mean_difference": 0.09, "mean_absolute_difference_as_percent_of_the_mean_size": 14.4, "mean_absolute_difference_in_changes_between_members_as_percent_of_their_mean_size": 11.5}, "r²SCAN-D4 against ωB97M-V": {"on_each_member's_sign": {"agree": 2, "disagree": 0, "too_close_to_tell": 1}, "on_each_pair's_order": {"agree": 3, "disagree": 0}, "mean_difference": -0.02, "mean_absolute_difference_as_percent_of_the_mean_size": 9.6, "mean_absolute_difference_in_changes_between_members_as_percent_of_their_mean_size": 9.4}, "B2GP-PLYP-D3(BJ) against ωB97M-V": {"on_each_member's_sign": {"agree": 2, "disagree": 0, "too_close_to_tell": 1}, "on_each_pair's_order": {"agree": 3, "disagree": 0}, "mean_difference": 0.0233, "mean_absolute_difference_as_percent_of_the_mean_size": 8.0, "mean_absolute_difference_in_changes_between_members_as_percent_of_their_mean_size": 7.2}, "CCSD(T) against ωB97M-V": {"on_each_member's_sign": {"agree": 2, "disagree": 0, "too_close_to_tell": 1}, "on_each_pair's_order": {"agree": 3, "disagree": 0}, "mean_difference": -0.02, "mean_absolute_difference_as_percent_of_the_mean_size": 5.3, "mean_absolute_difference_in_changes_between_members_as_percent_of_their_mean_size": 4.3}}}]}